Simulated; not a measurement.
{"formula": "KIrF6", "space_group": "R-3", "property": "magnetic ordering temperature, exchange couplings and magnons", "method": {"name": "r²SCAN fit to collinear orders' energies, with a classical Monte Carlo", "program": "The DFT code and UppASD 6.0.2", "known_error": "On insulators in our tests, it came within a quarter of the measured ordering temperature for 8 of 17, and was mostly too high."}, "notes": ["These values belong to the calculated collinear order, which may well not be the real one, and another order would have others.", "The couplings are from the energies of collinear orders, with the relaxed crystal held. 16 runs were made, in cells of up to 32 atoms. The k-meshes have 40 to 100 points. The order's distortion, which is averaged out of the structure, is left out of these runs too. It lowers the calculated order, so the model can understate that order's stability and its ordering temperature.", "The Curie–Weiss temperature is much rougher than an ordering temperature, and can have the wrong sign where couplings compete.", "With the same couplings, quantum spins S would have mean-field and Curie–Weiss temperatures (S + 1)/S times as large as these classical ones.", "The values leave out spin–orbit coupling.", "The remaining notes are on the crystal's structure and ground state.", "The magnetic orders were compared without spin–orbit coupling, which is strong on Ir, and can change which is lowest.", "r²SCAN can choose the wrong magnetic order, or give one to a crystal that really has none."], "caution": "Some of these results are doubtful; see the notes after them.", "values": {"neel_temperature_K": null}, "structure": {"cell": {"a": 7.437, "c": 7.307}, "sites": [["K", "3a", 0, 0, 0], ["Ir", "3b", 0, 0, 0.5], ["F", "18f", 0.0632, 0.2295, 0.6524]], "relaxed_in": "r²SCAN", "starting_structure": "a calculated one from the Materials Cloud three-dimensional crystals database, as copied in the data set Massive Atomic Diversity"}, "ground_state": {"method": "r²SCAN", "program": "dft", "energy_above_hull_meV_per_atom": 0, "magnetic_order": "antiferromagnetic"}, "notes_on_the_results": {"notes": ["The fit is too poor for any of the figures below to be given as a value. Such a misfit comes from couplings of more than two spins, from orbitals that are filled differently in different orders, or from longer couplings than could be fitted.", "They are fitted to E = −Σ J e·e over pairs of unit vectors, so a positive J favours parallel spins. There are 5 couplings, out to 8.9 Å, which take in those of longer bonds. Of the couplings, 2 are too small to tell from none, and taken as none. The fit misses the energies by 0.03 meV per spin, where those energies span 0.33 meV per spin. The spins are Ir 2.0 μB, by the orders' net moments.", "The chief couplings in meV, each with the first atom's number of such neighbours and how their spins lie: Ir–Ir +0.05 (6 at 4.94 Å, 67% opposed), +0.03 (6 at 6.49 Å, 67% opposed), −0.03 (6 at 7.44 Å, 67% opposed).", "All of one atom's couplings add up to: Ir −0.10 meV. In such a sum each counts as positive where it favours this order. In the model, parallel spins lie 0.20 meV per spin below this order, with the structure held.", "Cooled in UppASD, the model ends in a spiral or canted state, 0.20 meV per spin below this order. In that state the Ir–Ir pairs at 4.94 Å that are opposed in this order have a mean cosine of +0.97, and the Ir–Ir pairs at 6.49 Å that are opposed in this order have a mean cosine of +0.97.", "In a classical Monte Carlo (UppASD) the cooled state orders at 0.62 K, against 1.1 K in mean field. That state isn't the collinear order that was calculated. In one direction its order has next to no stiffness, since its layers or chains are hardly coupled or since couplings cancel, and a lone layer or chain of such spins never quite orders. So the Monte Carlo's figure is only an estimate: the temperature at which the order spreads across the finite sample that was simulated, or across one of its layers. Whether and where the real crystal orders would depend on its anisotropy and on quantum fluctuations, which are left out. The Curie–Weiss temperature is +1.1 K.", "The remaining notes are on the crystal's structure and ground state.", "In its magnetic order, a distortion strains the crystal by up to 1.6% and shifts atoms by up to 0.04 Å, which is averaged out in the structure that is given.", "Without a U, the gap in r²SCAN of a compound with moments on an open d shell can be several times too narrow.", "By the formula's charges, its Ir has four 5d electrons, and in an octahedron spin–orbit coupling usually leaves such an ion with no moment (J = 0). So the real crystal may well have no moments on Ir, and no order of them. In our tests K₂OsBr₆ and Ba₂YIrO₆ kept their moments even with the coupling, though both are really non-magnetic (Warzanowski et al., doi:10.1103/PhysRevB.108.125120, 2023; and Hammerath et al., arXiv:1707.06027, 2017)."]}, "run_times": {"this_property": ["r²SCAN single point, 14 runs (spin-polarised): from 9 s (32 atoms, 49 k-points) to 20 s (32 atoms, 45 k-points) on 16 vCPUs (AMD EPYC), summing to 3.3 min.", "r²SCAN single point, 2 runs (16 atoms, 80 k-points, spin-polarised): 13 to 33 s each on 4 vCPUs (AMD EPYC).", "UppASD, classical Heisenberg Monte Carlo temperature scan with the model's ground state (2 spins and 18 couplings per cell, supercells of some thousands of spins): 4.6 min on 16 vCPUs (AMD EPYC).", "Together these used 2.2 vCPU-hours."]}}